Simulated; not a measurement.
{"formula": "C9H14Br5Cu2N", "space_group": "P-1", "property": "relaxed structure and formation energy", "method": {"name": "r²SCAN+rVV10", "program": "dft", "known_error": "On molecular and organic crystals with hydrogen in our tests, none with a Hubbard U, it put 14 formation energies 0.1 eV per atom below their measured enthalpies, and made volumes 5% too small, on average. Its competing phases and elements may have used any of our builds. Put on one zero, their energies agreed within 0.13 meV per atom in nine of ten, but about one magnetic run in fifty ended in another state."}, "notes": ["The hull is built from a list of measured and predicted phases of these elements, in the same method. Most of those were relaxed by a learned potential and then loosely by DFT, which in a few left the potential's cell as it was.", "In our tests the cohesive energies of 22 transition metals missed by 0.4 eV per atom on average, and a compound carries its elements' errors in proportion.", "The formation energy leaves out zero-point energy, which matters with so much hydrogen.", "An organic compound can lie far above the hull and still keep, since its bonds change only over high barriers.", "The groups are judged by their atoms' distances, and leave out bonds to metals.", "A label such as H1 counts that element's sites, in the structure's order.", "The formation energy is relative to N₂ molecules, H₂ molecules, fcc Cu, graphite and solid Br₂.", "Our list of phases has no other structure of this formula, so none was compared.", "r²SCAN binds monovalent Cu in halides too weakly against divalent Cu and the metal, by 0.3 to 0.5 eV for each Cu atom in our tests against measurement. So it makes the real CuCl, CuBr and CuI unstable, and halides with less Cu too stable.", "Without a U, the gap in r²SCAN+rVV10 of a compound with moments on an open d shell can be several times too narrow.", "r²SCAN+rVV10 can choose the wrong magnetic order, or give one to a crystal that really has none."], "values": {"formation_energy_eV_per_atom": -0.178, "energy_above_hull_meV_per_atom": 123, "cohesive_energy_eV_per_atom": 4.13, "band_gap_eV": 0.75, "gap_is_direct": false, "least_direct_gap_eV": 0.78, "density_g_per_cm3": 2.75, "volume_Å3_per_atom": 12.89, "magnetic_order": "antiferromagnetic", "kind_of_order_is_decided_in_this_method": true, "net_moment_μB_per_formula_unit": 0.0, "covalent_groups_of_non_metals_per_formula_unit": {"C9H14N": 1}, "dimensions_of_bonding": 1, "is_polar": false, "nearest_neighbours_Å": {"H–C": 1.08, "C–C": 1.39, "N–C": 1.5, "Cu–Br": 2.37}, "neighbours": {"N": "4 C (3 at 1.50 and 1 at 1.51 Å)", "H1, H2, H3, H4, H5, H6, H7, H8, H9, H10, H11, H12, H13 and H14": "1 C at 1.08 to 1.09 Å", "Cu1 and Cu2": "5 Br (4 at 2.37 to 2.46 and 1 at 2.79 to 2.90 Å) [CuBr₅ square pyramid]", "C1, C5 and C6": "3 H at 1.09 Å and 1 N at 1.50 to 1.51 Å", "C2": "2 C at 1.39 Å and 1 N at 1.50 Å", "C3, C4, C7, C8 and C9": "1 H at 1.08 Å and 2 C at 1.39 Å (C–C–C 119 to 120°)", "Br1": "3 Cu (1 at 2.45, 1 at 2.46 and 1 at 2.90 Å, the nearest two 94° apart)", "Br2": "2 Cu at 2.42 and 2.79 Å (88° apart)", "Br3 and Br5": "2 Cu at 2.41 to 2.46 Å (93 to 94° apart)", "Br4": "1 Cu at 2.37 Å"}, "shortest_distances_of_other_pairs_Å": {"Cu–Cu": 3.54}, "lowest_mixture_of_other_formulas": [{"formula": "CH4", "space_group": "I-43m", "share_of_atoms": 0.403, "formation_energy_eV_per_atom": -0.258, "structure_is_from": "the Materials Project"}, {"formula": "C", "share_of_atoms": 0.21}, {"formula": "CuBr2", "space_group": "C2/m", "share_of_atoms": 0.194, "formation_energy_eV_per_atom": -0.422, "structure_is_from": "the Materials Project"}, {"formula": "NH4Br", "space_group": "P-43m", "share_of_atoms": 0.194, "formation_energy_eV_per_atom": -0.6, "structure_is_from": "the Materials Project"}], "energy_above_that_mixture_meV_per_atom": 123}, "structure": {"cell": {"a": 6.332, "b": 11.656, "c": 12.135, "alpha": 108.37, "beta": 100.43, "gamma": 102.5}, "sites": [["N", "2i", 0.0232, 0.3676, 0.2142], ["H", "2i", 0.1005, 0.477, 0.1085], ["H", "2i", 0.1173, 0.4962, 0.8215], ["H", "2i", 0.1179, 0.1961, 0.3052], ["H", "2i", 0.144, 0.3091, 0.0001], ["H", "2i", 0.1413, 0.5425, 0.3612], ["H", "2i", 0.133, 0.7203, 0.6793], ["H", "2i", 0.1735, 0.637, 0.9495], ["H", "2i", 0.2456, 0.4194, 0.3867], ["H", "2i", 0.2371, 0.5986, 0.7063], ["H", "2i", 0.2576, 0.0196, 0.2132], ["H", "2i", 0.2882, 0.1351, 0.912], ["H", "2i", 0.3077, 0.7499, 0.8248], ["H", "2i", 0.3498, 0.4941, 0.2909], ["H", "2i", 0.3367, -0.0162, 0.0149], ["Cu", "2i", 0.1464, 0.8892, 0.4423], ["Cu", "2i", 0.459, 0.2574, 0.6658], ["C", "2i", 0.0467, 0.5678, 0.8692], ["C", "2i", 0.1129, 0.2616, 0.1566], ["C", "2i", 0.1506, 0.1824, 0.218], ["C", "2i", 0.1655, 0.2465, 0.0477], ["C", "2i", 0.1791, 0.6797, 0.746], ["C", "2i", 0.2047, 0.4636, 0.3222], ["C", "2i", 0.2328, 0.083, 0.1666], ["C", "2i", 0.2497, 0.147, 0.9977], ["C", "2i", 0.2798, 0.0643, 0.0559], ["Br", "2i", 0.138, 0.0259, 0.6416], ["Br", "2i", 0.1677, 0.3256, 0.5684], ["Br", "2i", 0.2087, 0.7922, 0.2484], ["Br", "2i", 0.4622, 0.3842, 0.8625], ["Br", "2i", 0.4665, 0.8361, 0.5296]], "relaxed_in": "r²SCAN+rVV10", "before_relaxation": {"source": "a measured one from the Crystallography Open Database", "space_group": "P-1", "cell": {"a": 6.397, "b": 11.873, "c": 12.27, "alpha": 107.69, "beta": 100.61, "gamma": 100.89}, "sites": [["N", "2i", 0.0176, 0.3694, 0.2119], ["H", "2i", 0.0776, 0.4629, 0.1018], ["H", "2i", 0.085, 0.4907, 0.8247], ["H", "2i", 0.1192, 0.2018, 0.2886], ["H", "2i", 0.134, 0.3044, 0.0087], ["H", "2i", 0.134, 0.5253, 0.3565], ["H", "2i", 0.1434, 0.7131, 0.6932], ["H", "2i", 0.1681, 0.6139, 0.9332], ["H", "2i", 0.2351, 0.419, 0.372], ["H", "2i", 0.2399, 0.6079, 0.7159], ["H", "2i", 0.2656, 0.0403, 0.2074], ["H", "2i", 0.269, 0.1395, 0.9256], ["H", "2i", 0.2927, 0.7347, 0.8182], ["H", "2i", 0.317, 0.4911, 0.2934], ["H", "2i", 0.3313, 0.0076, 0.0236], ["Cu", "2i", 0.1501, 0.8949, 0.4438], ["Cu", "2i", 0.462, 0.2573, 0.6648], ["C", "2i", 0.0451, 0.5619, 0.8683], ["C", "2i", 0.1073, 0.2653, 0.1539], ["C", "2i", 0.149, 0.1889, 0.2151], ["C", "2i", 0.156, 0.25, 0.0478], ["C", "2i", 0.1826, 0.6756, 0.7505], ["C", "2i", 0.1916, 0.4593, 0.318], ["C", "2i", 0.2359, 0.0921, 0.1664], ["C", "2i", 0.2389, 0.1521, 0.9991], ["C", "2i", 0.2772, 0.0736, 0.0577], ["Br", "2i", 0.1352, 0.0222, 0.6391], ["Br", "2i", 0.1677, 0.3203, 0.5676], ["Br", "2i", 0.2174, 0.8032, 0.2542], ["Br", "2i", 0.4623, 0.3782, 0.8566], ["Br", "2i", 0.462, 0.835, 0.5274]]}}, "measured": ["Measured at 295 K: a = 6.397 Å, b = 11.873 Å, c = 12.270 Å, α = 107.69°, β = 100.61° and γ = 100.89° (Kelley et al., Acta Crystallographica C, 2011; COD 2017965). The relaxed volume is 5.1% smaller. In the measured cell, the relaxed fractional coordinates put every atom but H within 0.13 Å of its measured place, and every H within 0.29 Å. A measured place of H is often rough, above all where it was found with X-rays, which hardly see H and put it too near the atom that it is bonded to."], "notes_on_the_results": {"notes": ["DFT reaches this structure both by itself and after a learned potential has taken the relaxation's first steps. No distortion of lower symmetry was looked for, except any that an order of spins or orbitals brings, so the crystal may be unstable against one.", "Its volume ends 5% smaller than in the measured structure from which it began. The calculation leaves out thermal and zero-point expansion.", "Through its 5 Br, Cu1 shares edges with 3 Cu, and a corner with 1 Cu (Cu–Br–Cu 99°). Through its 5 Br, Cu2 shares edges with 2 Cu, and a corner with 1 Cu (Cu–Br–Cu 99°). That count leaves out N and C.", "The strongest bonds, judged by their lengths, form chains and separate C₉H₁₄N groups, and the shortest contact between those is H–H at 2.14 Å. That joins two of one kind of part, and not parts of different kinds. Between atoms other than H it is C–C at 3.36 Å.", "The band gap is indirect, from the zone-boundary point k = (0, 0.5, −0.5) to the zone-boundary point k = (0, 0.5, 0). At their nearest, the two edges' k-points lie 0.28 Å⁻¹ apart. The least direct gap lies at the zone-boundary point k = (0, 0.5, 0). Here k is in the reciprocal axes of the conventional cell."]}, "run_times": {"relaxation_and_ground_state": ["The learned potential PET-MAD, first guess at the structure, which DFT may not use (62 atoms): 29 s on 4 vCPUs (AMD EPYC).", "r²SCAN+rVV10 single point, 43 runs: from 12 s (62 atoms, 16 k-points, light settings) to 1.7 min (62 atoms, 96 k-points, spin-polarised) on 16 vCPUs, summing to 21 min.", "r²SCAN+rVV10 relaxation, 5 runs (62 atoms, spin-polarised): from 54 s (16 k-points, 10 steps) to 3.4 min (30 k-points, 10 steps) on 16 vCPUs (AMD EPYC), summing to 9.7 min.", "r²SCAN+rVV10 single point with band energies, 2 runs (62 atoms, 54 k-points, spin-polarised): 4.0 min (bands at 68 k-points) and 5.0 min (bands at 112 k-points) on 16 vCPUs (AMD EPYC).", "Together these used 11 vCPU-hours."]}}